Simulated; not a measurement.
{"property": "adsorption energy", "adsorbate": "CH3", "adsorbate_name": "methyl radical", "adsorbate_formula": "CH3", "surface": "Ru(0001), with a full layer of H in fcc hollows", "series": ["Adsorption of CHx on Ru(0001), with a full layer of H in fcc hollows, changing the number of H", "Adsorption of the radicals CH3, NH2, OH and F on Ru(0001), with a full layer of H in fcc hollows, changing the element", "Adsorption of CH3 on Ru(0001), changing how the surface is ended"], "definition": "The energy of the slab with one adsorbate, less those of the relaxed clean slab and the free adsorbate, so that a negative one means binding. It has no zero-point, thermal or spin–orbit term.", "method": "Plane-wave PAW DFT, with a dipole correction and Gaussian smearing of 0.2 eV, extrapolated to none. r²SCAN+rVV10 relaxed the slabs at a cutoff of 570 eV with a shifted 2×2 mesh, and their energies are single points with a shifted 3×3 mesh. rev-vdW-DF2, vdW-DF2 and RPBE each relaxed the lowest structure and its references again, with no search of its own (so a looser form may be lower in it) and with the slab scaled to its own lattice, at 510 eV (570 for vdW-DF2). The free adsorbate is in a box, at Γ with 0.01 eV of smearing. The DFT code's cutoffs are the middle of a smooth edge, and its single points have its search for lower electronic states. The slab's runs have no spin, and that with the adsorbate was tested for a magnetic state.", "slab": "The slab was cut from the bulk crystal, with 4 atomic layers. The lowest 2 are held at the bulk's places. Its cell has 64 Ru and 16 H, and one adsorbate on one side, which is 0.99 per nm².", "search": "The learned potential PET-MAD with D3 and another learned potential proposed poses from 208 starts and 48 further moves. DFT took a few steps in 13 trials, and went on to relax 6. The search was for the whole molecule, and didn't look for its reactions, whose products may lie much lower. Starts were put in contact, so a barrier may lie between the gas and a structure here.", "known_errors": "This sort of face wasn't checked against measurements. On others r²SCAN+rVV10 mostly bound small adsorbates too strongly, with mean errors of 23% for atoms, radicals and CO on bare metals, 31% for other molecules there and 41% on bare conducting compounds. Against the RPA on its own structures, on Cu, Ru, Mo and TiN, r²SCAN+rVV10 bound molecules more strongly by 0.42 eV on average (44%, in 38 cases), and atoms and radicals by 0.45 eV (12%, in 17). rev-vdW-DF2 did so by 21% and 13%. In 70 random cases, two searches that were at least as thorough as this one differed by over 0.05 eV in five (by up to 1.2 eV, or about 50%), and in a sixth only one of them found a minimum with the molecule whole. So a lower structure is missed in a few per cent or more. In 25 cases, 1.3 to 2 times the area moved the energy by 0.02 eV on average (1%), and 0.19 at most. On ten metallic faces two more held layers moved CO's and O's energies by 0.06 eV on average (2%), and by 0.13 at most.", "adsorption_energy_eV": {"r²SCAN+rVV10": -1.06, "rev-vdW-DF2": -1.22, "vdW-DF2": -0.9, "RPBE": -0.74}, "agreement": "The 4 functionals agree on the sign. They span 0.48 eV, or 45% of r²SCAN+rVV10's value.", "lower_product_from_another_start": {"about": "So in r²SCAN+rVV10 the whole adsorbate is at best metastable. The barrier to this wasn't calculated and may be high, and other products may lie lower.", "binding": "It has become CH4 (with H from the slab, with no bond to the surface). Within the slab 3 Ru–H bonds opened.", "energy_from_the_same_zero_eV": {"r²SCAN+rVV10": -1.94, "rev-vdW-DF2": -2.1, "vdW-DF2": -2.16, "RPBE": -2.02}}, "in_r²SCAN+rVV10": {"geometry": {"about": "A bond here is a distance within 0.4 Å of the sum of two covalent radii, or 0.3 Å with H.", "binding": "Its C is bonded to 1 Ru of the surface.", "bonds_to_the_surface": {"adsorbate C (which had bonds to 3 H) to surface Ru (which had 3 H among its neighbours)": {"ang": [2.21], "bond_index_ICOBI": [0.66]}}, "height_of_its_lowest_C_over_the_outermost_Ru_ang": 2.43, "its_most_changed_bonds_free_and_adsorbed_ang": {"C–H": [[1.078, 1.088], [1.078, 1.088], [1.078, 1.088]]}, "angles_free_and_adsorbed_deg": {"at its bonded C": [[120.0, 120.0, 120.0], [110.4, 110.4, 110.4]]}, "largest_move_in_the_slab_but_for_H_ang": {"Ru": 0.22}, "shortest_distance_to_its_periodic_images_ang": 9.0}, "parts_of_the_energy_eV": {"straining_the_slab": 0.32, "straining_the_adsorbate": 0.27, "joining_the_two_in_those_shapes": -1.65}, "rVV10's_term_within_the_whole_eV": -0.17, "bader_charges_e": {"net_on_the_adsorbate's_atoms": -0.12, "at_its_closest_bonds_before_and_after": {"adsorbate C (which had bonds to 3 H)": [-0.1, -0.15], "surface Ru (which had 3 H among its neighbours)": [0.21, 0.34]}}, "dipole_of_the_free_adsorbate_debye": 0.0, "work_function_clean_and_covered_eV": [5.08, 4.94], "d_band_centre_of_the_clean_site_from_the_fermi_level_eV": {"Ru": -1.82}, "moments_muB": {"free_adsorbate": 1.0, "clean_slab": 0.0, "slab_with_the_adsorbate": 0.0, "of_which_on_the_adsorbate_by_hirshfeld": 0.0}, "vibrations": {"about": "Harmonic and unscaled. The slab is fixed. Modes against the surface are rough, and those under 100 cm⁻¹ aren't listed.", "free_per_cm": [3295, 3294, 3111, 1401, 1401, 552], "adsorbed_per_cm": [3146, 3146, 3031, 1453, 1452, 1196, 790, 790, 419, 247, 166, 164], "change_of_zero_point_energy_on_adsorption_eV": 0.18}, "structure": {"about": "In Å, from the slab's nearest atom, with z along the outward normal.", "cell_ang": [[10.788, 0.0, 0.0], [-5.394, 9.343, 0.0], [0.0, 0.0, 24.0]], "adsorbate": ["C -1.41 0.82 1.45", "H -2.31 1.33 1.79", "H -1.41 -0.22 1.80", "H -0.52 1.33 1.80"], "nearest_atoms_of_the_slab": ["H 0.00 0.00 0.00", "H -2.83 0.00 0.00", "H -1.42 2.45 0.00", "Ru -1.41 0.82 -0.76", "H -1.41 -2.29 0.05", "H 1.28 2.37 0.05", "H -4.10 2.37 0.05", "Ru -4.13 0.82 -0.99", "Ru -2.77 3.17 -0.99", "Ru -0.05 3.17 -0.99", "Ru -2.77 -1.54 -0.99", "Ru -0.05 -1.54 -1.00", "Ru 1.31 0.82 -1.00", "H -0.06 4.71 0.06", "H -4.11 -2.30 0.06", "H -5.46 0.04 0.05", "H -2.77 4.71 0.05", "H 1.29 -2.30 0.05", "H 2.64 0.03 0.05"]}}, "as_the_other_functionals_relaxed_it": {"rev-vdW-DF2": {"lattice_longer_by_percent": 0.5, "bond_from_its_C_to_Ru_ang": 2.23}, "vdW-DF2": {"lattice_longer_by_percent": 3.6, "bond_from_its_C_to_Ru_ang": 2.27}, "RPBE": {"lattice_longer_by_percent": 1.4, "bond_from_its_C_to_Ru_ang": 2.24}}, "orbital_levels_from_the_vacuum_eV": {"about": "An empty level within 1.2 eV of the vacuum is left out.", "r²SCAN+rVV10": {"free_adsorbate": {"highest_filled": -5.86, "lowest_empty": -2.01}}}, "runs_below": "They are those on the slab with its adsorbate, and any that ran out of memory. The references' had like inputs, and are left out with their warnings. The first steps were stopped after six on purpose, which the DFT code can call a failure.", "run_times": ["relaxations with a learned potential, and not DFT (84 atoms): 15 s on one shared H100.", "search for poses with the learned potential PET-MAD-S 1.6.0 and D3 (84 atoms): 665 s on 16 vCPUs (AMD EPYC).", "r²SCAN+rVV10 first steps from several poses in the DFT code, 4 runs (84 atoms): 351 to 1,585 s each on 8 vCPUs (AMD EPYC).", "r²SCAN+rVV10 relaxation, 3 runs (84 atoms): 87 to 582 s each on 8 vCPUs (AMD EPYC).", "r²SCAN+rVV10 forces at displaced structures, for vibrations, in the DFT code (84 atoms): 1,476 s on 8 vCPUs (AMD EPYC).", "r²SCAN+rVV10 single point (84 atoms): 1,096 s on 16 vCPUs (AMD EPYC).", "r²SCAN+rVV10 single point (84 atoms): 468 s on 8 vCPUs (AMD EPYC).", "rev-vdW-DF2 relaxation, 2 runs (84 atoms): 117 to 366 s each on 8 vCPUs (AMD EPYC).", "rev-vdW-DF2 single point, 2 runs (84 atoms): 104 to 127 s each on 8 vCPUs (AMD EPYC).", "vdW-DF2 relaxation, 2 runs (84 atoms): 183 to 276 s each on 8 vCPUs (AMD EPYC).", "vdW-DF2 single point, 2 runs (84 atoms): 137 s each on 8 vCPUs (AMD EPYC).", "RPBE relaxation, 2 runs (84 atoms): 112 to 267 s each on 8 vCPUs (AMD EPYC).", "RPBE single point, 2 runs (84 atoms): 68 to 112 s each on 8 vCPUs (AMD EPYC)."]}